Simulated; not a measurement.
{"material": "amorphous SiO₂/largely crystalline HfO₂ with an oxide layer of 50% Li and 50% Ta", "family": "dipole layers between amorphous silica and largely crystalline hafnia", "design": {"dopant": "Li", "codopant": "Ta", "share": 50}, "added_cations_1e14_per_cm2": {"Li": 3.63, "Ta": 3.63}, "method": "Learned potentials made this structure. NEP89 quenched the two films, and PET-MAD relaxed them, and then, with every mass set to 25 u, melted the middle of the stack at 5000 K, held it at 3200 K for 4.5 ps, cooled it to 1400 K in 9 ps and then to 100 K, and relaxed it. r²SCAN at 500 eV (PAW, Γ point, dipole correction) then relaxed it for up to 12 steps, towards 0.12 eV/Å. Atoms tagged 0 stayed where the potentials put them, and those tagged 2 moved as one body. The undoped stacks' and crystalline oxides' values were calculated beforehand in the DFT code, with the same PAW files. A threshold shift is the vacuum step of a blank, which is the same stack with a layer of HfO₂, less this stack's.", "check_against_measurements": "This method missed its check: for six elements, differences between mean shifts were 0.32 V off, where 0.25 was allowed and predicting no change gives 0.44. That supports a large change's direction, and not its size. The other quantities are unchecked. No measured shift was compared for Li.", "limits": "There is no silicon channel, gate metal or fixed charge, and the layer was put at the interface by hand. The potentials have no explicit long-range electrostatics. PET-MAD's energies favour large dipoles more than r²SCAN's do, so it probably exaggerates differences between layers. The slab's free faces can set its gap. The melt's height is fixed by an assumed volume for each oxide, which the added thickness mostly repeats.", "note": "This is one small glass. Its step scatters from glass to glass by 0.6 to 1.2 V, depending on the layer, so only the mean of many is a prediction. A state's shares are as the DFT code divides it among the atoms, and another division would give other shares.", "zero_of_the_shifts": "The blank only adds HfO₂ to HfO₂, which should shift nothing, yet its vacuum step lies 0.26 ± 0.05 V from that of the stack with no layer, for an unknown cause. So the zero of these shifts is unsure by about that much, and those from the blank were mostly more negative than the measured ones.", "threshold_shift_of_all_cells_V": {"mean": -0.584, "standard_error": 0.069, "cells": 128, "mean_from_the_stack_with_no_layer": -0.319}, "r2SCAN": {"vacuum_step_hafnia_less_silica_eV": -0.758, "slab_gap_eV": 4.032, "highest_filled_state_shares": {"O": 0.95, "Si": 0.01, "Hf": 0.02, "Li": 0.02, "Ta": 0.0}, "lowest_empty_state_shares": {"O": 0.39, "Si": 0.0, "Hf": 0.61, "Li": 0.0, "Ta": 0.0}, "threshold_shift_V": -0.937, "largest_force_left_eV_per_angstrom": 0.06, "dopants": {"Li": {"effective_coordination_number": 3.29, "oxygen_bond_angstrom": 1.94, "share_of_its_oxygens_on_Si": 0.31, "share_of_its_oxygens_on_Hf": 0.62}, "Ta": {"effective_coordination_number": 4.24, "oxygen_bond_angstrom": 1.886, "share_of_its_oxygens_on_Si": 0.32, "share_of_its_oxygens_on_Hf": 0.68}}, "Si_O_Si_bridges": 43, "oxygens_on_one_Si": 11, "O_O_bonds": 0}, "structure_from_the_learned_potentials": {"cell_angstrom": [10.5, 10.5, 29.0], "elements": "O O O O O Si Si O O O O O O O Si O O Si O O O Si Si Si Si O O Si O O O Si O Si O O O O O O O Si O O O Si O Si O O Si Si O O Si O Si O O Si Si O O O Si O Si O O Si O Si O O O O Hf Hf O Hf Hf O O O O O O O O Hf O O Hf Hf O Hf O Hf Hf O O O Hf O Hf Hf O Hf O Hf O O O O Hf O Hf Hf O Hf O Hf O Hf O O O O O O O O O O O O O O O Hf Hf Hf O O O O O Li O Ta O O Li Ta Li Li O O Ta O O O O Ta", "tags": "00010000110000011110000101110100111110010010011010111110110100111001111021121221221111122221212221111121122211212212122211121112221211222121211211111111111111111111", "positions_angstrom": [[8.595, 2.858, 5.36], [7.49, 2.323, 7.671], [4.572, 2.184, 7.955], [1.405, 10.488, 15.763], [8.938, 7.068, 8.612], [7.246, 3.088, 6.262], [4.482, 1.883, 6.366], [7.182, 4.684, 6.544], [7.401, 3.129, 11.374], [4.991, 9.865, 9.713], [0.291, 10.341, 8.025], [3.583, 8.041, 5.909], [9.866, 8.601, 6.319], [5.073, 6.066, 6.473], [10.054, 2.414, 5.963], [9.794, 4.131, 11.763], [5.052, 5.162, 12.859], [4.012, 2.56, 9.445], [3.538, 4.124, 9.728], [5.875, 2.416, 5.682], [7.478, 7.368, 6.51], [3.532, 6.531, 6.513], [8.811, 2.454, 8.593], [4.311, 8.394, 13.116], [6.568, 6.095, 7.047], [8.794, 3.868, 9.338], [2.492, 9.448, 10.556], [7.248, 5.155, 15.455], [2.935, 6.519, 8.033], [3.143, 5.738, 14.684], [10.207, 0.818, 5.625], [3.209, 9.513, 6.496], [7.303, 3.638, 16.414], [10.128, 8.662, 11.749], [9.565, 8.096, 15.019], [0.831, 9.444, 12.57], [9.046, 1.171, 9.52], [2.65, 5.409, 5.699], [6.499, 6.269, 8.668], [5.049, 2.335, 10.717], [4.184, 0.282, 6.121], [2.167, 3.931, 6.24], [1.352, 5.497, 10.124], [8.343, 9.506, 8.138], [10.048, 2.59, 7.573], [7.631, 6.866, 9.66], [7.675, 6.218, 16.708], [9.527, 10.202, 9.035], [7.905, 5.761, 10.854], [0.786, 3.398, 5.537], [4.682, 5.847, 14.247], [1.957, 8.536, 11.733], [9.732, 9.406, 10.402], [3.165, 7.589, 12.222], [9.18, 7.055, 13.865], [2.064, 4.099, 7.874], [3.418, 10.155, 9.458], [3.294, 9.38, 13.907], [1.741, 9.798, 5.901], [8.492, 4.201, 10.867], [8.673, 8.107, 7.343], [3.147, 9.31, 8.099], [0.733, 7.482, 11.317], [5.375, 9.125, 12.177], [6.126, 9.511, 10.804], [3.262, 2.797, 5.835], [2.335, 5.307, 8.945], [7.054, 8.246, 10.328], [6.896, 0.423, 11.081], [6.364, 1.895, 11.585], [8.908, 8.022, 12.536], [0.245, 10.005, 6.435], [3.956, 2.815, 23.573], [7.887, 3.086, 19.179], [7.295, 0.753, 18.562], [1.515, 2.814, 23.633], [9.14, 1.209, 19.36], [2.664, 4.563, 23.208], [9.164, 8.063, 21.619], [10.358, 1.236, 15.944], [0.076, 6.313, 22.109], [9.205, 9.818, 23.569], [4.123, 9.893, 16.518], [2.63, 6.312, 19.197], [2.056, 7.69, 16.627], [5.094, 9.784, 19.903], [8.752, 1.455, 14.712], [9.204, 2.818, 23.572], [6.763, 2.815, 23.626], [2.663, 1.063, 23.207], [6.444, 1.066, 21.808], [5.073, 6.332, 20.017], [7.91, 4.565, 23.2], [3.844, 4.486, 19.494], [1.514, 9.812, 23.632], [0.077, 2.815, 22.103], [9.167, 1.072, 21.615], [0.86, 5.239, 12.095], [3.522, 1.074, 19.582], [6.838, 9.138, 16.096], [2.129, 4.742, 16.906], [3.714, 2.866, 15.31], [2.663, 8.062, 23.209], [5.111, 2.822, 19.993], [1.116, 6.24, 17.842], [5.325, 6.316, 22.099], [6.44, 4.566, 21.809], [7.911, 8.064, 23.201], [9.983, 7.616, 17.751], [6.308, 2.635, 18.042], [3.916, 1.066, 21.621], [4.982, 7.955, 17.981], [6.764, 6.316, 23.624], [3.957, 9.818, 23.578], [9.134, 7.926, 19.551], [3.915, 8.069, 21.622], [3.707, 8.162, 19.534], [7.913, 1.066, 23.198], [1.192, 1.064, 21.817], [0.079, 9.813, 22.102], [10.449, 6.362, 19.988], [9.2, 4.56, 19.514], [2.625, 2.874, 19.237], [5.326, 2.815, 22.1], [7.852, 6.145, 19.539], [9.866, 9.83, 19.891], [2.075, 4.077, 13.029], [1.19, 4.566, 21.822], [1.516, 6.313, 23.64], [3.959, 6.316, 23.576], [2.577, 9.801, 19.304], [6.764, 9.816, 23.627], [6.224, 1.397, 16.196], [4.712, 1.225, 18.038], [9.161, 4.571, 21.616], [3.912, 4.569, 21.619], [9.205, 6.314, 23.58], [10.29, 2.843, 20.073], [1.192, 8.06, 21.82], [5.913, 9.905, 17.739], [5.325, 9.816, 22.103], [6.31, 6.423, 18.275], [7.505, 8.43, 18.418], [6.441, 8.066, 21.81], [9.283, 10.12, 16.796], [7.468, 4.043, 14.144], [5.018, 7.464, 14.173], [4.288, 1.324, 16.106], [10.297, 4.734, 17.927], [2.669, 9.181, 15.724], [5.341, 4.57, 18.115], [5.627, 5.385, 15.479], [3.878, 4.104, 11.98], [7.129, 2.278, 14.79], [6.861, 5.292, 12.759], [0.997, 3.184, 18.192], [10.284, 1.738, 17.812], [6.142, 1.788, 13.191], [8.537, 8.501, 16.555], [0.803, 2.853, 15.312], [10.468, 6.138, 13.61], [7.81, 6.315, 14.218], [3.019, 1.237, 9.589], [2.346, 3.989, 15.125]]}, "structure_after_r2SCAN": {"cell_angstrom": [10.5, 10.5, 29.0], "elements": "O O O O O Si Si O O O O O O O Si O O Si O O O Si Si Si Si O O Si O O O Si O Si O O O O O O O Si O O O Si O Si O O Si Si O O Si O Si O O Si Si O O O Si O Si O O Si O Si O O O O Hf Hf O Hf Hf O O O O O O O O Hf O O Hf Hf O Hf O Hf Hf O O O Hf O Hf Hf O Hf O Hf O O O O Hf O Hf Hf O Hf O Hf O Hf O O O O O O O O O O O O O O O Hf Hf Hf O O O O O Li O Ta O O Li Ta Li Li O O Ta O O O O Ta", "tags": "00010000110000011110000101110100111110010010011010111110110100111001111021121221221111122221212221111121122211212212122211121112221211222121211211111111111111111111", "positions_angstrom": [[8.595, 2.858, 5.36], [7.49, 2.323, 7.671], [4.572, 2.184, 7.955], [1.572, 11.131, 15.834], [8.938, 7.068, 8.612], [7.246, 3.088, 6.262], [4.482, 1.883, 6.366], [7.182, 4.684, 6.544], [7.382, 3.208, 11.381], [4.998, 9.902, 9.72], [0.291, 10.341, 8.025], [3.583, 8.041, 5.909], [9.866, 8.601, 6.319], [5.073, 6.066, 6.473], [10.054, 2.414, 5.963], [9.806, 4.166, 11.734], [5.055, 5.494, 12.866], [4.022, 2.576, 9.46], [3.535, 4.146, 9.717], [5.875, 2.416, 5.682], [7.478, 7.368, 6.51], [3.532, 6.531, 6.513], [8.811, 2.454, 8.593], [4.35, 8.705, 13.26], [6.568, 6.095, 7.047], [8.772, 3.874, 9.33], [2.464, 9.454, 10.505], [7.181, 5.479, 15.575], [2.935, 6.519, 8.033], [3.111, 6.095, 14.62], [10.207, 0.818, 5.625], [3.209, 9.513, 6.496], [7.381, 4.027, 16.517], [10.126, 8.795, 11.815], [9.611, 8.212, 15.174], [0.832, 9.653, 12.542], [9.054, 1.172, 9.516], [2.65, 5.409, 5.699], [6.499, 6.269, 8.668], [5.052, 2.363, 10.738], [4.184, 0.282, 6.121], [2.167, 3.931, 6.24], [1.375, 5.59, 10.132], [8.343, 9.506, 8.138], [10.048, 2.59, 7.573], [7.619, 6.908, 9.659], [7.56, 6.618, 16.818], [9.527, 10.202, 9.035], [7.932, 5.82, 10.853], [0.786, 3.398, 5.537], [4.678, 6.147, 14.274], [1.956, 8.689, 11.786], [9.725, 9.395, 10.397], [3.167, 7.898, 12.438], [9.153, 7.245, 13.986], [2.064, 4.099, 7.874], [3.424, 10.175, 9.449], [3.456, 9.808, 14.038], [1.741, 9.798, 5.901], [8.49, 4.244, 10.859], [8.673, 8.107, 7.343], [3.147, 9.31, 8.099], [0.743, 7.582, 11.458], [5.412, 9.272, 12.213], [6.142, 9.587, 10.817], [3.262, 2.797, 5.835], [2.335, 5.307, 8.945], [7.043, 8.293, 10.329], [6.913, 0.503, 11.092], [6.369, 1.964, 11.631], [8.91, 8.244, 12.668], [0.245, 10.005, 6.435], [4.068, 3.39, 23.796], [8.009, 3.649, 19.359], [7.45, 1.291, 18.688], [1.627, 3.389, 23.856], [9.241, 1.784, 19.586], [2.776, 5.139, 23.431], [9.276, 8.638, 21.842], [10.415, 1.727, 16.089], [0.188, 6.888, 22.332], [9.317, 10.394, 23.792], [4.221, 10.429, 16.69], [2.775, 6.843, 19.29], [2.128, 8.265, 16.711], [5.209, 10.352, 20.132], [8.796, 1.832, 14.835], [9.316, 3.393, 23.794], [6.875, 3.391, 23.849], [2.775, 1.638, 23.43], [6.556, 1.641, 22.031], [5.182, 6.897, 20.23], [8.022, 5.14, 23.423], [3.992, 5.035, 19.719], [1.626, 10.387, 23.855], [0.189, 3.39, 22.326], [9.279, 1.647, 21.838], [0.784, 5.382, 12.102], [3.673, 1.63, 19.8], [6.973, 9.608, 16.235], [2.134, 5.293, 16.897], [3.592, 3.232, 15.427], [2.775, 8.637, 23.432], [5.244, 3.377, 20.212], [1.269, 6.76, 17.939], [5.437, 6.891, 22.322], [6.552, 5.141, 22.032], [8.023, 8.64, 23.424], [10.068, 8.082, 17.932], [6.441, 3.161, 18.217], [4.028, 1.641, 21.844], [5.113, 8.53, 18.195], [6.876, 6.891, 23.848], [4.069, 10.393, 23.802], [9.265, 8.485, 19.744], [4.027, 8.645, 21.845], [3.847, 8.743, 19.747], [8.025, 1.641, 23.422], [1.304, 1.64, 22.04], [0.191, 10.388, 22.325], [10.553, 6.938, 20.228], [9.324, 5.13, 19.744], [2.77, 3.441, 19.425], [5.438, 3.39, 22.323], [7.977, 6.712, 19.73], [9.961, 10.397, 20.083], [2.084, 4.351, 13.032], [1.302, 5.141, 22.045], [1.628, 6.888, 23.862], [4.071, 6.891, 23.798], [2.714, 10.371, 19.495], [6.876, 10.391, 23.85], [6.266, 1.816, 16.354], [4.848, 1.774, 18.248], [9.273, 5.146, 21.839], [4.024, 5.144, 21.842], [9.317, 6.89, 23.803], [10.418, 3.4, 20.269], [1.304, 8.635, 22.043], [6.062, 10.446, 17.844], [5.437, 10.391, 22.326], [6.426, 6.978, 18.498], [7.648, 8.952, 18.546], [6.553, 8.642, 22.033], [9.501, 10.47, 16.725], [7.396, 4.316, 14.216], [5.058, 7.756, 14.302], [4.318, 1.853, 16.36], [10.44, 5.271, 18.177], [2.78, 9.755, 15.838], [5.473, 5.111, 18.321], [5.552, 5.593, 15.518], [3.848, 4.383, 12.049], [7.14, 2.572, 14.856], [6.875, 5.522, 12.809], [1.035, 3.658, 18.505], [10.333, 2.188, 17.973], [6.203, 1.917, 13.249], [8.655, 8.893, 16.675], [0.666, 3.415, 15.374], [10.34, 6.233, 13.629], [7.744, 6.585, 14.334], [3.023, 1.256, 9.59], [2.287, 4.408, 15.182]]}, "run_times": ["melt and quench of 2 cells with the learned potential PET-MAD, 64 runs (164 atoms): 1,994 to 6,087 s each on 4 vCPUs (AMD EPYC, Intel Xeon).", "r²SCAN relaxation, 128 runs (164 atoms): 133 to 857 s each on 16 vCPUs (AMD EPYC, Intel Xeon).", "HSE06 single point, 4 runs (164 atoms): 592 to 781 s each on 16 vCPUs (AMD EPYC, Intel Xeon)."]}